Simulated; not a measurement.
{"formula": "Co2Si3", "space_group": "P-4c2", "property": "pair of antisites", "of": {"defect": "Co and Si on each other's sites", "charge": 0}, "method": {"name": "r²SCAN supercell, relaxed in a fixed cell", "program": "dft", "known_error": "It wasn't checked against measurement; in seven tests a larger cell changed it by up to 0.34 eV, and may change it by more where the two atoms aren't neighbours or leave their sites."}, "notes": ["Those differ slightly, which adds to the error of any difference between the runs, and can by itself fail a check.", "An element's sites are numbered in the order in which the structure lists them.", "The remaining notes are on the crystal's structure and ground state.", "A real form can lie above another if it is made at high pressure or temperature. DFT can also misrank two forms, as r²SCAN puts rutile above anatase, and hcp Co above bcc.", "r²SCAN puts the magnetic metals Cr, Fe and Co too low in energy beside many of their compounds, so one that has been made can seem unstable, most of all where that element is among its competing phases."], "caution": "The crystal's structure or ground state is in some doubt; see the notes after the results.", "values": {"energy_to_exchange_two_nearby_atoms_eV": null}, "structure": {"cell": {"a": 5.349, "c": 8.336}, "sites": [["Co", "2a", 0, 0, 0.25], ["Co", "2d", 0.5, 0.5, 0], ["Co", "4i", 0, 0.5, 0.1304], ["Si", "4e", 0.3276, 0.3276, 0.25], ["Si", "8j", 0.152, 0.3007, 0.9057]], "relaxed_in": "r²SCAN", "starting_structure": "a calculated one from the Materials Project"}, "ground_state": {"method": "r²SCAN", "program": "dft", "energy_above_hull_meV_per_atom": 264, "magnetic_order": "ferromagnetic"}, "notes_on_the_results": {"notes": ["Its energy isn't settled. Of the 20 atoms over 5.0 Å away, it moves 4 by more than the 0.5 Å that is allowed. The largest such move is Si's 0.81 Å, so the supercell may be too small for it, or the crystal unstable. The crystal itself has a lower form, into which the defect lets it relax. With both atoms back on their own sites, the supercell of 80 atoms relaxes to 39 meV per atom under the crystal, or 3.08 eV in all. There Si has moved furthest, by 1.00 Å, and to within 0.1 Å the space group is P1. It changes the moments of atoms over 5.0 Å away by up to 0.5 μB, so the supercell has left the crystal's magnetic state. In a supercell of 80 atoms that repeats every 10.7 Å, the calculation gave 0.62 eV for the exchange of Co1–Si2 (2.22 Å). The swap is set against the supercell relaxed without it, which lies 3.08 eV under the undistorted crystal. The cell's net moment changed by −14.04 μB. A lone swap's energy in this crystal may be very different, so nothing here counts as a value. A learned potential (PET-OMat) finds the crystal itself ready to distort, as DFT does, so DFT started from the undistorted crystal. Other minima weren't looked for, and one may be lower.", "The remaining notes are on the crystal's structure and ground state.", "Another structure of this formula, one from OQMD in space group P-3m1, lies 204 meV per atom below the crystal.", "DFT often gives a metal weak moments that the real one lacks, so this one's may not be real."]}, "run_times": {"this_property": ["The learned potential PET-OMat, relaxations of a supercell with an antisite pair (80 atoms, 7 defect positions): 60 s on 16 vCPUs (Intel Xeon).", "r²SCAN relaxation in a fixed cell, 12 runs (80 atoms, 16 k-points, spin-polarised): from 9.5 min (19 steps) to 24 min (24 steps) on 16 vCPUs (AMD EPYC), summing to 2.9 h.", "r²SCAN single point, 17 runs: from 48 s (20 atoms, 576 k-points, spin-polarised) to 5.1 min (80 atoms, 144 k-points) on 16 vCPUs (AMD EPYC), summing to 45 min.", "r²SCAN single point (20 atoms, 64 k-points, spin-polarised): 28 s on 4 vCPUs (AMD EPYC).", "r²SCAN single point, 2 runs (80 atoms, 144 k-points, spin-polarised): 7.8 to 9.1 min each on 32 vCPUs (AMD EPYC).", "r²SCAN single point, with its SCF unconverged (80 atoms, 16 k-points, spin-polarised): 23 min on 16 vCPUs (AMD EPYC).", "r²SCAN single point (80 atoms, 16 k-points, spin-polarised): 21 min on 32 vCPUs (AMD EPYC).", "r²SCAN single point (80 atoms, 16 k-points, spin-polarised): 17 min on 16 vCPUs (AMD EPYC).", "Together these used 90 vCPU-hours.", "Its runs, timed or not, include those on the perfect crystal."]}}